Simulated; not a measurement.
{"formula": "Y4TeS2", "space_group": "R-3m", "property": "optical response and colour of a metal", "method": {"name": "r²SCAN+rVV10", "program": "dft", "known_error": "In our tests on 21 metals, its reflectance near 633 nm missed the measured one by 4 percentage points in the median, but by 19 to 28 in copper, TiN and AuAl₂, and in an earlier test by 38 in VN."}, "notes": ["The spectrum is that of independent particles, without local fields or spin–orbit coupling. The free electrons' damping isn't calculated, but taken as 0.1 eV. The transitions between bands are smeared by 0.1 eV, and their lifetimes, which would smooth peaks and dips, are left out.", "A reflectance is a flat surface's at normal incidence, and the colour is that of its mirror reflection in daylight. They and ε are means over polarisations. The film is free-standing and has that mean ε, and the sunlight is AM1.5G. The sphere is far smaller than the wavelength, and a value for a range is a mean over photon energy. The dip is the lowest clear local minimum from 390 to 750 nm, and its place is only rough.", "These are the figures of the magnetic order that is given, and can change much with that order. The plasma energy and colour can be far off if the moments are false. Local fields would change ε most for light polarised perpendicular to its layers.", "The lowest plasmon is taken as the first energy at which ε₁ rises through zero with an ε₂ under 2, or under 5 if that zero is sharp. The strongest peak of energy loss can lie far higher. Over 8 eV ε₁ often grazes zero, so the plasmon can be many eV wide, and another zero could have counted. Its energy hasn't been tested against measurement."], "caution": "The crystal's structure or ground state is in some doubt; see the notes after the results.", "values": {"unscreened_plasma_energy_of_free_electrons_eV": 1.66, "least_unscreened_plasma_energy_over_polarisations_eV": 1.06, "polarisation_of_plasmon_and_onset": "across c", "lowest_plasmon_eV": 16.11, "interband_onset_eV": null, "reflectance_percent": {"450 nm": 28, "550 nm": 46, "633 nm": 50, "650 nm": 50}, "permittivity_at_633_nm": {"ε1": -1.5, "ε2": 13}, "dip_in_reflectance": {"wavelength_nm": 430, "reflectance_percent": 25}, "interband_ε2": {"0.5 eV": 57, "0.75 eV": 47, "1 eV": 35, "1.25 eV": 20, "1.5 eV": 13, "2 eV": 12, "3 eV": 5.4, "5 eV": 6.1}, "plasmonic_quality_−ε1/ε2_at_633_nm": 0.12, "colour_CIELAB": {"L*": 73, "a*": -1, "b*": 20, "C*": 20}, "sunlight_absorbed_by_an_opaque_piece_percent": 50, "daylight_through_a_10_nm_film_percent": 44, "width_of_hyperbolic_range_eV": 0.0, "absorption_of_a_small_sphere_in_water_um2_per_um3": {"400 to 700 nm": 27, "700 to 1350 nm": 7.9}, "mean_interband_ε2_from_800_to_2500_nm": 34}, "structure": {"cell": {"a": 3.963, "c": 39.224}, "sites": [["Y", "6c", 0, 0, 0.1294], ["Y", "6c", 0, 0, 0.2803], ["Te", "3a", 0, 0, 0], ["S", "6c", 0, 0, 0.4234]], "relaxed_in": "r²SCAN+rVV10", "starting_structure": "a calculated one from the Alexandria database"}, "ground_state": {"method": "r²SCAN+rVV10", "program": "dft", "energy_above_hull_meV_per_atom": 39, "magnetic_order": "ferromagnetic", "kind_of_order_is_decided_in_this_method": false}, "notes_on_the_results": {"notes": ["The free electrons' plasma energy is 1.66 eV (1.9 across c and 1.1 along c). The plasmon is given for light polarised across c, where the crystal conducts best. That polarisation's ε₁ first rises through zero at 0.20 eV, but with an ε₂ of 58 that is too damped to count as a plasmon. The lowest zero that is sharp, or has little loss, is the plasmon at 16.11 eV.", "Up to 8 eV, the mean ε₂ of the transitions between bands has local peaks of 62 at 0.6 eV, 6.2 at 3.3 eV and 7.1 at 5.4 eV. For light polarised across c, the ε₂ of the transitions between bands is already over 1 at 0.3 eV, the lowest energy that is looked at, so no onset is given. A clear window, in which it stays under 1 just above the plasmon, is looked for only where the plasmon lies under 5 eV.", "At 633 nm, by axis, ε is −2.8 + 9.7i across c and 0.99 + 18i along c. Depending on the polarisation, it reflects 49% across c and 51% along c, a contrast of 3 points by the unrounded values.", "Between 0.5 and 5 eV, a small sphere of it in water absorbs with its most prominent peak at 2.64 eV, where its cross-section for each volume is 37 μm² per μm³ and ε is −0.29 + 5.7i for the polarisation that absorbs most. The sphere's plasmon needs ε₁ near −3.5 and a small ε₂.", "From 0.70 eV to 2.00 eV, ε₁ is negative for one polarisation and positive for another, and that is the widest of several such stretches. But to count as hyperbolic it has to be larger in size than ε₂ in both, and no such range is 0.05 eV wide. Within that stretch it comes nearest at 1.57 eV, where ε is −4.5 + 12i across c and 5.7 + 15i along c.", "The remaining notes are on the crystal's structure and ground state.", "The magnetic order is undecided, since the lowest states are too close to rank with confidence. DFT often gives a metal weak moments that the real one lacks, so this one's may not be real."]}, "run_times": {"this_property": ["r²SCAN+rVV10 single point with independent-particle optics (7 atoms, 675 k-points, 107 bands, k·p interpolation between the k-points, spin-polarised): 38 s on 16 vCPUs (AMD EPYC)."]}}